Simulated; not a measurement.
{"formula": "YFeGa5", "space_group": "P4/mmm", "property": "orbital make-up of the electronic states", "method": {"name": "r²SCAN, with Löwdin's projections of the states", "program": "our DFT code", "known_error": "In our tests on 61 crystals, our DFT code and VASP agreed within 0.05 eV on a centre and 1 point on a share nine times in ten, but another choice of orbitals often changes a share by 10 to 60% of itself, and typically moves a centre by 0.1 eV, or by 0.3 for an early metal's d and 0.7 for a metal's p."}, "notes": ["Our DFT code projects the states on free atoms' orbitals, made orthogonal by Löwdin's method, and our own script averages over energy, so counts and shares are approximate.", "A shell's centre is the mean energy of the middle 80% of its filled states, over all its element's atoms, and its marks are the means around their 10% and 90% points. Its count includes its share of the bonds, so a formally empty shell has one too.", "Energies are from the Fermi level, and states are counted down to −12 eV, or −17 for Y 4d, Ga 4s and Ga 4p. A shell may have gaps between its marks, so its centre is a mean and needn't be a level. Weight in a distant band can pull a mark far out, and the centre too.", "Densities of states are of both spins, and are converged to about 5%, except beside narrow peaks and in dips. Those at the Fermi level are averaged over about 0.1 eV, so beside a steep edge they take in its tail.", "The rest of the states lies in shells that aren't named, such as most elements' outer s, or in no orbital, as between the atoms. Most metals' empty p shells aren't projected on, so their neighbours' counts and shares take in part of that weight.", "The d shell of Y is wide enough to take in part of the neighbours' states, so its weight in the filled states and at the Fermi level can be too high.", "The remaining notes are on the crystal's structure and ground state.", "r²SCAN puts the magnetic metals Cr, Fe and Co too low in energy beside many of their compounds, so one that has been made can seem unstable, most of all where that element is among its competing phases.", "r²SCAN can give a metal moments that are too large, or that the real one lacks, and can choose the wrong order."], "values": {"filled_shells": {"Y 4d": {"electrons_per_atom": 2.5, "centre_eV": -2.85, "lower_mark_eV": -7.0, "upper_mark_eV": -0.6}, "Fe 3d": {"electrons_per_atom": 6.9, "centre_eV": -2.38, "lower_mark_eV": -4.1, "upper_mark_eV": -0.7}, "Ga 4s": {"electrons_per_atom": 1.1, "centre_eV": -6.5, "lower_mark_eV": -9.6, "upper_mark_eV": -2.7}, "Ga 4p": {"electrons_per_atom": 2.0, "centre_eV": -3.54, "lower_mark_eV": -8.2, "upper_mark_eV": -0.9}}, "states_at_the_fermi_level_per_eV_per_atom": 0.25, "mean_states_per_eV_per_atom_in_ranges_from_the_fermi_level": {"−1.5 to 0 eV": 0.47, "−0.3 to 0 eV": 0.22, "0 to 0.3 eV": 0.26, "0 to 1.5 eV": 0.44}, "shares_at_the_fermi_level_percent": {"Ga 4p": 44, "Fe 3d": 28, "Y 4d": 17, "Ga 4s": 8, "the rest": 3}, "states_at_the_fermi_level_per_eV_per_atom_of_its_element": {"Y 4d": 0.29, "Fe 3d": 0.49, "Ga 4s": 0.028, "Ga 4p": 0.15}}, "structure": {"cell": {"a": 4.226, "c": 6.84}, "sites": [["Y", "1a", 0, 0, 0], ["Fe", "1b", 0, 0, 0.5], ["Ga", "1c", 0.5, 0.5, 0], ["Ga", "4i", 0, 0.5, 0.3106]], "relaxed_in": "r²SCAN", "starting_structure": "a calculated one from the Alexandria database"}, "ground_state": {"method": "r²SCAN", "program": "our DFT code", "energy_above_hull_meV_per_atom": 8, "magnetic_order": "antiferromagnetic"}, "notes_on_the_results": {"notes": ["Within 1.5 eV of the Fermi level the density of states, per eV and atom and averaged over about 0.1 eV, is highest (0.79) at −0.90 eV. Within 1.5 eV of the Fermi level it is lowest (0.20) at −0.15 eV."]}, "run_times": {"this_property": ["Our DFT code, r²SCAN single point with density of states (14 atoms, 7×7×7 k-mesh, 12×12×12 k-mesh for the density of states, spin-polarised): 80 s on 16 vCPUs (AMD EPYC)."]}}